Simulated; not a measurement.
{"formula": "SnO(SeO3)", "space_group": "Ima2", "property": "band gap under pressure", "method": {"name": "r²SCAN, from cells of slightly less and more volume with the shape and atoms relaxed, at 0 K", "program": "dft", "known_error": "In our tests of r²SCAN on nine mostly stiff crystals without moments, the gap's dE/d ln V was on average 1.0 eV from the measured one and its dE/dP 7 meV per GPa, though a soft crystal's error per GPa can be many times that."}, "notes": ["The slopes leave out spin–orbit coupling, which can change them.", "The remaining notes are on the crystal's structure and ground state.", "The gap in r²SCAN is typically 20 to 30% too narrow, by our tests."], "values": {"gap_slope_with_pressure_meV_per_GPa": 73.3, "gap_slope_with_log_volume_eV": -4.07, "least_direct_gap_slope_with_log_volume_eV": -3.0, "hydrostatic_bulk_modulus_GPa": 55.5}, "structure": {"cell": {"a": 6.572, "b": 13.379, "c": 3.964}, "sites": [["Sn", "4b", 0.25, 0.1523, 0], ["Se", "4b", 0.25, 0.6145, 0.3028], ["O", "4b", 0.25, 0.0117, 0.7838], ["O", "4b", 0.25, 0.1911, 0.5015], ["O", "8c", 0.0583, 0.6394, 0.5833]], "relaxed_in": "r²SCAN", "starting_structure": "a calculated one from the Open Quantum Materials Database"}, "ground_state": {"method": "r²SCAN", "program": "dft", "energy_above_hull_meV_per_atom": 72, "band_gap_eV": 2.83, "band_gap_with_spin_orbit_eV": 2.84, "magnetic_order": "none"}, "notes_on_the_results": {"notes": ["With 2% less and more volume (steps of 0.02 in ln V), and the shape and atoms relaxed, the pressure changes by +1.15 and −1.07 GPa, which is a bulk modulus of 55.5 GPa. Each 1% of volume changes a by 0.12%, b by 0.56% and c by 0.32%.", "The r²SCAN gap changes by +88 meV when squeezed and by −75 meV when stretched, so dE/d ln V is −4.07 eV and dE/dP is 73.3 meV per GPa.", "The least direct gap changes by +61 meV when squeezed and by −59 meV when stretched, so its dE/d ln V is −3.00 eV and its dE/dP is 54.0 meV per GPa."]}, "run_times": {"this_property": ["r²SCAN relaxation in a fixed cell, 6 runs (12 atoms, 240 k-points): from 14 s (7 steps) to 26 s (6 steps) on 16 vCPUs, summing to 2.0 min.", "r²SCAN single point with band energies, 3 runs (12 atoms, 48 k-points): from 29 s (bands at 47 k-points) to 32 s (bands at 59 k-points) on 4 vCPUs (Intel Xeon), summing to 92 s.", "Together these used 38 vCPU-minutes."]}}